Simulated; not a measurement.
{"formula": "Ca10AlTi8NbSi10O50", "space_group": "P-1", "property": "relaxed structure and formation energy", "method": {"name": "r²SCAN", "program": "dft", "known_error": "On oxides and halides in our tests, it missed measured formation enthalpies by 0.07 eV per atom and volumes by 1% on average. Its competing phases and elements may have used any of our builds. Put on one zero, their energies agreed within 0.13 meV per atom in nine of ten, but about one magnetic run in fifty ended in another state."}, "notes": ["A learned potential took the relaxation's first steps, and DFT finished it. No distortion of lower symmetry was looked for, except any that an order of spins or orbitals brings, so the crystal may be unstable against one.", "The hull is built from a list of measured and predicted phases of these elements, in the same method. Most of those were relaxed by a learned potential and then loosely by DFT, which in a few left the potential's cell as it was.", "In our tests the cohesive energies of 22 transition metals missed by 0.4 eV per atom on average, and a compound carries its elements' errors in proportion.", "A label such as Ca1 counts that element's sites, in the structure's order.", "Our list of phases has no other structure of this formula, so none was compared.", "The relaxed crystal is itself among the listed phases, one from the Materials Project.", "In a wide-gap oxide of Ti, V, Nb, Ta, Mo or W, the gap in r²SCAN is typically 0 to 15% below the measured edge of absorption, by our tests."], "caution": "Some of these results are doubtful; see the notes after them.", "structure": {"cell": {"a": 6.573, "b": 7.038, "c": 21.963, "alpha": 86.77, "beta": 81.62, "gamma": 66.2}, "sites": [["Ca", "2i", 0.0651, 0.2335, 0.8684], ["Ca", "2i", 0.1379, 0.7538, 0.732], ["Ca", "2i", 0.2657, 0.2498, 0.4681], ["Ca", "2i", 0.3326, 0.7467, 0.3317], ["Ca", "2i", 0.4754, 0.2343, 0.068], ["Al", "1a", 0, 0, 0], ["Ti", "2i", 0.2009, 0.0013, 0.6], ["Ti", "2i", 0.2008, 0.5014, 0.6002], ["Ti", "2i", 0.3975, -0.0039, 0.2004], ["Ti", "2i", 0.3975, 0.4965, 0.1991], ["Nb", "1c", 0, 0.5, 0], ["Si", "2i", 0.0668, 0.7552, 0.8727], ["Si", "2i", 0.1382, 0.2514, 0.7278], ["Si", "2i", 0.2636, 0.7497, 0.4724], ["Si", "2i", 0.3341, 0.2486, 0.3275], ["Si", "2i", 0.454, 0.7547, 0.072], ["O", "2i", 0.0139, 0.2451, 0.9728], ["O", "2i", 0.0553, 0.383, 0.0862], ["O", "2i", 0.0572, 0.1191, 0.6849], ["O", "2i", 0.0697, 0.5917, 0.2249], ["O", "2i", 0.0958, 0.0831, 0.1735], ["O", "2i", 0.1009, 0.9094, 0.4259], ["O", "2i", 0.1263, 0.409, 0.3742], ["O", "2i", 0.1433, 0.8842, 0.9171], ["O", "2i", 0.1414, 0.6171, 0.515], ["O", "2i", 0.1877, 0.751, 0.6282], ["O", "2i", 0.2153, 0.2505, 0.572], ["O", "2i", 0.2594, 0.3853, 0.6854], ["O", "2i", 0.2527, 0.1157, 0.2849], ["O", "2i", 0.275, 0.5966, 0.8259], ["O", "2i", 0.2932, 0.9134, 0.0261], ["O", "2i", 0.3016, 0.088, 0.7736], ["O", "2i", 0.3338, 0.4061, 0.9746], ["O", "2i", 0.3402, 0.6154, 0.1147], ["O", "2i", 0.344, 0.8832, 0.515], ["O", "2i", 0.3868, 0.7469, 0.2279], ["O", "2i", 0.4089, 0.2479, 0.1717], ["O", "2i", 0.4552, 0.3819, 0.2848], ["O", "2i", 0.4576, 0.1185, 0.8851], ["O", "2i", 0.4716, 0.5891, 0.4258], ["O", "2i", 0.4972, 0.0887, 0.3738]], "relaxed_in": "r²SCAN", "before_relaxation": {"source": "a calculated one from the Materials Project", "space_group": "P-1", "cell": {"a": 6.667, "b": 7.135, "c": 22.167, "alpha": 86.64, "beta": 81.55, "gamma": 65.92}, "sites": [["Ca", "2i", 0.0659, 0.2352, 0.8686], ["Ca", "2i", 0.1357, 0.7514, 0.7313], ["Ca", "2i", 0.265, 0.2501, 0.4686], ["Ca", "2i", 0.3345, 0.7478, 0.3314], ["Ca", "2i", 0.478, 0.2377, 0.0686], ["Al", "1a", 0, 0, 0], ["Ti", "2i", 0.1996, 0.0009, 0.6001], ["Ti", "2i", 0.1996, 0.501, 0.5998], ["Ti", "2i", 0.3983, 0.0016, 0.2001], ["Ti", "2i", 0.399, 0.4967, 0.1994], ["Nb", "1c", 0, 0.5, 0], ["Si", "2i", 0.0658, 0.7549, 0.8722], ["Si", "2i", 0.1363, 0.2518, 0.7279], ["Si", "2i", 0.2636, 0.7508, 0.4721], ["Si", "2i", 0.3358, 0.2488, 0.3278], ["Si", "2i", 0.4528, 0.7567, 0.0718], ["O", "2i", 0.0151, 0.2437, 0.9729], ["O", "2i", 0.0556, 0.3831, 0.0866], ["O", "2i", 0.0575, 0.1182, 0.6852], ["O", "2i", 0.0727, 0.5927, 0.2249], ["O", "2i", 0.0968, 0.0884, 0.1748], ["O", "2i", 0.1014, 0.906, 0.4256], ["O", "2i", 0.1267, 0.4058, 0.3748], ["O", "2i", 0.1396, 0.886, 0.9163], ["O", "2i", 0.1434, 0.6167, 0.5145], ["O", "2i", 0.1859, 0.752, 0.6275], ["O", "2i", 0.2138, 0.2514, 0.5724], ["O", "2i", 0.2556, 0.3868, 0.6856], ["O", "2i", 0.2566, 0.1149, 0.2852], ["O", "2i", 0.2754, 0.5964, 0.8258], ["O", "2i", 0.2931, 0.9099, 0.0248], ["O", "2i", 0.3001, 0.092, 0.7742], ["O", "2i", 0.3339, 0.4054, 0.9746], ["O", "2i", 0.3401, 0.6182, 0.1149], ["O", "2i", 0.3419, 0.8852, 0.5147], ["O", "2i", 0.3885, 0.7474, 0.2275], ["O", "2i", 0.411, 0.2496, 0.1724], ["O", "2i", 0.4551, 0.3835, 0.2854], ["O", "2i", 0.4614, 0.1136, 0.8859], ["O", "2i", 0.474, 0.5906, 0.4253], ["O", "2i", 0.4992, 0.0903, 0.3743]]}}, "values": {"formation_energy_eV_per_atom": -3.304, "energy_above_hull_meV_per_atom": 2, "cohesive_energy_eV_per_atom": 6.52, "band_gap_eV": 3.38, "density_g_per_cm3": 3.58, "volume_Å3_per_atom": 11.5, "magnetic_order": "none", "dimensions_of_bonding": 3, "is_polar": false, "nearest_neighbours_Å": {"Si–O": 1.62, "Al–O": 1.83, "Ti–O": 1.85, "Nb–O": 1.89, "Ca–O": 2.26}, "neighbours": {"Ca1, Ca2 and Ca5": "8 O (7 at 2.26 to 2.69 and 1 at 3.06 to 3.18 Å) and 1 Si at 3.04 to 3.06 Å [more O from 3.27 Å]", "Ca3 and Ca4": "9 O (7 at 2.26 to 2.61 and 2 at 3.22 to 3.23 Å) and 1 Si at 3.06 Å [2 more O at 3.56 to 3.58 Å]", "Al": "6 O (2 at 1.83, 2 at 1.94 and 2 at 1.98 Å) [AlO₆ octahedron]", "Ti1, Ti2, Ti3 and Ti4": "6 O at 1.85 to 2.03 Å [TiO₆ octahedron]", "Nb": "6 O (2 at 1.89, 2 at 2.02 and 2 at 2.04 Å) [NbO₆ octahedron]", "Si1, Si2, Si3, Si4 and Si5": "4 O at 1.62 to 1.65 Å [SiO₄ tetrahedron, angles 104 to 114°]", "O1": "1 Al at 1.83 Å, 1 Nb at 1.89 Å (Al–O–Nb 143°) and 1 Ca at 2.27 Å", "O2": "1 Si at 1.65 Å, 1 Nb at 2.04 Å (Si–O–Nb 127°) and 2 Ca at 2.50 and 2.69 Å", "O3, O9, O12, O13, O18, O19, O22 and O23": "1 Si at 1.64 Å, 1 Ti at 2.01 to 2.03 Å (Si–O–Ti 126 to 129°) and 2 Ca at 2.42 to 2.67 Å", "O4 and O14": "1 Si at 1.63 Å, 1 Ti at 1.98 Å (Si–O–Ti 142 to 143°) and 1 Ca at 2.40 to 2.42 Å", "O5, O6, O7, O16, O24 and O25": "1 Si at 1.63 to 1.64 Å, 1 Ti at 1.98 to 1.99 Å (Si–O–Ti 141 to 142°) and 2 Ca (1 at 2.41 to 2.43 and 1 at 3.06 to 3.23 Å)", "O8": "1 Si at 1.62 Å, 1 Al at 1.98 Å (Si–O–Al 128°) and 2 Ca at 2.37 and 2.51 Å", "O10, O11, O20 and O21": "2 Ti at 1.85 to 1.88 Å (142° apart) and 1 Ca at 2.26 Å", "O15": "1 Si at 1.62 Å, 1 Al at 1.94 Å (Si–O–Al 142°) and 2 Ca at 2.39 and 3.18 Å", "O17": "1 Si at 1.65 Å, 1 Nb at 2.02 Å (Si–O–Nb 142°) and 1 Ca at 2.43 Å"}, "shortest_distances_of_other_pairs_Å": {"Al–Si": 3.25, "Ti–Si": 3.27, "Ca–Al": 3.3, "Nb–Si": 3.31, "Ca–Ti": 3.35, "Ca–Nb": 3.41, "Ti–Ti": 3.52, "Al–Nb": 3.52, "Ca–Ca": 3.82, "Si–Si": 3.85}, "lowest_mixture_of_other_formulas": [{"formula": "CaTiSiO5", "space_group": "P2_1/c", "share_of_atoms": 0.8, "formation_energy_eV_per_atom": -3.323, "structure_is_from": "the Materials Project"}, {"formula": "Ca3Al2Si3O12", "space_group": "Ia-3d", "share_of_atoms": 0.125, "formation_energy_eV_per_atom": -3.313, "structure_is_from": "the Materials Project"}, {"formula": "CaNb2O6", "space_group": "Pbcn", "share_of_atoms": 0.056, "formation_energy_eV_per_atom": -3.127, "structure_is_from": "the Materials Project"}, {"formula": "SiO2", "space_group": "P3_221", "share_of_atoms": 0.019, "formation_energy_eV_per_atom": -3.021, "structure_is_from": "the Materials Project"}], "energy_above_that_mixture_meV_per_atom": 2}, "notes_on_the_results": {"notes": ["Through its 8 to 9 O, each Ca shares edges with 3 to 4 Ca, 0 to 1 Al, 2 to 4 Ti, 0 to 1 Nb and 2 to 3 Si, and corners with 0 to 1 Al, 0 to 2 Ti and 2 to 3 Si. Through its 6 O, Al shares edges with 4 Ca, and corners with 2 Ca, 2 Nb and 4 Si. Through their 6 O, Ti1 to Ti3 each share edges with 4 Ca, and corners with 2 Ca, 2 Ti (Ti–O–Ti 142°) and 4 Si. Through its 6 O, Ti4 shares edges with 4 Ca, and corners with 2 Ti (Ti–O–Ti 142°) and 4 Si. Through its 6 O, Nb shares edges with 4 Ca, and corners with 2 Al and 4 Si. Through their 4 O, Si1 and Si5 each share edges with 2 Ca, and corners with 3 Ca, 1 Al, 2 Ti and 1 Nb. Through its 4 O, Si2 shares edges with 2 Ca, and corners with 3 Ca and 4 Ti. Through their 4 O, Si3 and Si4 each share edges with 3 Ca, and corners with 2 Ca and 4 Ti.", "The formation energy is relative to fcc Ca, fcc Al, ω-Ti (lower in r²SCAN than its usual form), bcc Nb, diamond Si and O₂ molecules.", "No moments survive from a start with parallel spins.", "Whether the band gap is direct is left open, since the calculated cell is nearly 5 copies of a smaller one, whose bands it folds together."]}, "run_times": {"relaxation_and_ground_state": ["The learned potential PET-MAD, first guess at the structure, which DFT may not use (80 atoms): 35 s on 4 vCPUs (Intel Xeon).", "r²SCAN single point (80 atoms, 12 k-points, spin-polarised): 60 s on 4 vCPUs (Intel Xeon 6975P-C).", "r²SCAN single point (80 atoms, 50 k-points): 56 s on 16 vCPUs (Intel Xeon 6975P-C).", "r²SCAN relaxation (80 atoms, 12 k-points, 6 steps): 29 s on 16 vCPUs (Intel Xeon 6975P-C).", "r²SCAN single point with band energies, 3 runs (80 atoms, 12 k-points): from 38 s (bands at 43 k-points) to 53 s (bands at 67 k-points) on 16 vCPUs (AMD EPYC), summing to 2.2 min.", "Together these used 65 vCPU-minutes."]}}